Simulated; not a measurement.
{"formula": "LaIrAl4", "space_group": "Cmcm", "property": "plasma frequency and Fermi velocity", "method": {"name": "r²SCAN", "program": "The DFT code and BoltzTraP2 26.3.1", "known_error": "In our tests on 28 metals, its plasma frequencies missed the measured ones by 13% in the median and were mostly too high, most of all in the magnets Fe and FeSn, at 1.7 and 2.6 times the measured."}, "notes": ["BoltzTraP2 interpolated the bands from 436 irreducible k-points. The sums over the Fermi surface are at 300 K, without spin–orbit coupling. The plasma frequency is Drude's, unscreened. All electrons are taken to have one mean free path λ, which isn't calculated. Correlations that make electrons heavier are left out."], "structure": {"cell": {"a": 4.24, "b": 16.305, "c": 6.772}, "sites": [["La", "4c", 0, 0.3842, 0.25], ["Ir", "4c", 0, 0.7231, 0.25], ["Al", "4a", 0, 0, 0], ["Al", "4c", 0, 0.5754, 0.25], ["Al", "8f", 0, 0.1916, 0.055]], "relaxed_in": "r²SCAN", "starting_structure": "a calculated one from the Alexandria database"}, "values": {"plasma_frequency_eV": 4.32, "rms_fermi_velocity_1e5_m_per_s": 6.47, "resistivity_times_mean_free_path_1e-16_ohm_m2": 18.1, "lowest_plasma_frequency_eV": 2.47, "highest_plasma_frequency_eV": 5.43, "resistivity_times_mean_free_path_along_best_axis_1e-16_ohm_m2": 11.2, "resistivity_times_mean_free_path_along_worst_axis_1e-16_ohm_m2": 47.8}, "ground_state": {"method": "r²SCAN", "program": "dft", "energy_above_hull_meV_per_atom": 69, "magnetic_order": "none"}, "notes_on_the_results": {"notes": ["The plasma frequency is 5.43 eV along a, 4.52 along c and 2.47 along b, with a root mean square of 4.32. On their own k-mesh, these sums have 0.33 states per eV and atom at the Fermi level.", "The resistivity times λ is 11.2 × 10⁻¹⁶ Ω m² along a, 18.0 along c and 47.8 along b, with a harmonic mean of 18.1.", "The remaining notes are on the crystal's structure and ground state.", "Another structure of this formula, one built by analogy with a form of LaCoAl₄, in space group Pmma, lies 24 meV per atom below the crystal."]}, "run_times": {"this_property": ["r²SCAN single point with band energies, 5 runs (12 atoms, 200 k-points): from 11 s (bands at 186 k-points) to 32 s (bands at 320 k-points) on 16 vCPUs (Intel Xeon), summing to 88 s.", "BoltzTraP2, band interpolation and Boltzmann transport, 3 runs (12 atoms, 6 bands): from 5 s (80 irreducible k-points) to 6 s (436 irreducible k-points) on 4 vCPUs (AMD EPYC), summing to 17 s.", "Together these used 25 vCPU-minutes."]}}